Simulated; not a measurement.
{"formula": "ScPd4Pt", "space_group": "Cmmm", "property": "orbital make-up of the electronic states", "method": {"name": "r²SCAN, with Löwdin's projections of the states", "program": "our DFT code", "known_error": "In our tests on 61 crystals, our DFT code and VASP agreed within 0.05 eV on a centre and 1 point on a share nine times in ten, but another choice of orbitals often changes a share by 10 to 60% of itself, and typically moves a centre by 0.1 eV, or by 0.3 for an early metal's d and 0.7 for a metal's p."}, "notes": ["Our DFT code projects the states on free atoms' orbitals, made orthogonal by Löwdin's method, and our own script averages over energy, so counts and shares are approximate.", "A shell's centre is the mean energy of the middle 80% of its filled states, over all its element's atoms, and its marks are the means around their 10% and 90% points. Its count includes its share of the bonds, so a formally empty shell has one too.", "Energies are from the Fermi level, and states are counted down to −12 eV, or −17 for Sc 3d. A shell may have gaps between its marks, so its centre is a mean and needn't be a level. Weight in a distant band can pull a mark far out, and the centre too.", "Densities of states are of both spins, and are converged to about 5%, except beside narrow peaks and in dips. Those at the Fermi level are averaged over about 0.1 eV, so beside a steep edge they take in its tail.", "The rest of the states lies in shells that aren't named, such as most elements' outer s, or in no orbital, as between the atoms. Most metals' empty p shells aren't projected on, so their neighbours' counts and shares take in part of that weight.", "The d shell of Sc is wide enough to take in part of the neighbours' states, so its weight in the filled states and at the Fermi level can be too high.", "These states are calculated without spin–orbit coupling, which would split Pt 5d."], "structure": {"cell": {"a": 3.947, "b": 11.785, "c": 3.991}, "sites": [["Sc", "2a", 0, 0, 0], ["Pd", "4i", 0, 0.335, 0], ["Pd", "4j", 0, 0.1681, 0.5], ["Pt", "2c", 0.5, 0, 0.5]], "relaxed_in": "r²SCAN", "starting_structure": "a calculated one from the Alexandria database"}, "values": {"filled_shells": {"Sc 3d": {"electrons_per_atom": 1.7, "centre_eV": -2.83, "lower_mark_eV": -4.9, "upper_mark_eV": -0.8}, "Pd 4d": {"electrons_per_atom": 9.3, "centre_eV": -2.64, "lower_mark_eV": -4.6, "upper_mark_eV": -0.8}, "Pt 5d": {"electrons_per_atom": 9.0, "centre_eV": -3.16, "lower_mark_eV": -4.8, "upper_mark_eV": -0.9}}, "states_at_the_fermi_level_per_eV_per_atom": 0.89, "mean_states_per_eV_per_atom_in_ranges_from_the_fermi_level": {"−1.5 to 0 eV": 1.36, "−0.3 to 0 eV": 1.0, "0 to 0.3 eV": 0.48, "0 to 1.5 eV": 0.36}, "shares_at_the_fermi_level_percent": {"Pd 4d": 68, "Pt 5d": 20, "Sc 3d": 3, "the rest": 9}, "states_at_the_fermi_level_per_eV_per_atom_of_its_element": {"Sc 3d": 0.16, "Pd 4d": 0.91, "Pt 5d": 1.04}}, "ground_state": {"method": "r²SCAN", "program": "our DFT code", "energy_above_hull_meV_per_atom": 0, "magnetic_order": "none"}, "notes_on_the_results": {"notes": ["Within 1.5 eV of the Fermi level the density of states, per eV and atom and averaged over about 0.1 eV, is highest (2.11) at the lower end of that range. Within 1.5 eV of the Fermi level it is lowest (0.29) at +0.40 eV."]}, "run_times": {"this_property": ["Our DFT code, r²SCAN single point with density of states (6 atoms, 900 k-points, 5,508-point k-mesh for the density of states): 24 s on 16 vCPUs (AMD EPYC)."]}}